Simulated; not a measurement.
{"formula": "TiVRh6", "space_group": "P4/mmm", "property": "plasma frequency and Fermi velocity", "method": {"name": "r²SCAN", "program": "The DFT code and BoltzTraP2 26.3.1", "known_error": "In our tests on 28 metals, its plasma frequencies missed the measured ones by 13% in the median and were mostly too high, most of all in the magnets Fe and FeSn, at 1.7 and 2.6 times the measured."}, "notes": ["BoltzTraP2 interpolated the bands from 1105 irreducible k-points. The sums over the Fermi surface are at 300 K, without spin–orbit coupling. The plasma frequency is Drude's, unscreened. All electrons are taken to have one mean free path λ, which isn't calculated. Correlations that make electrons heavier are left out."], "values": {"plasma_frequency_eV": 5.66, "rms_fermi_velocity_1e5_m_per_s": 5.41, "resistivity_times_mean_free_path_1e-16_ohm_m2": 8.91, "lowest_plasma_frequency_eV": 5.2, "highest_plasma_frequency_eV": 5.87, "resistivity_times_mean_free_path_along_best_axis_1e-16_ohm_m2": 8.28, "resistivity_times_mean_free_path_along_worst_axis_1e-16_ohm_m2": 10.5}, "structure": {"cell": {"a": 3.797, "c": 7.597}, "sites": [["Ti", "1a", 0, 0, 0], ["V", "1b", 0, 0, 0.5], ["Rh", "1c", 0.5, 0.5, 0], ["Rh", "1d", 0.5, 0.5, 0.5], ["Rh", "4i", 0, 0.5, 0.2557]], "relaxed_in": "r²SCAN", "starting_structure": "a calculated one from the Alexandria database"}, "ground_state": {"method": "r²SCAN", "program": "dft", "energy_above_hull_meV_per_atom": 0, "magnetic_order": "none"}, "notes_on_the_results": {"notes": ["The plasma frequency is 5.87 eV in the ab plane and 5.20 along c, with a root mean square of 5.66. On their own k-mesh, these sums have 0.57 states per eV and atom at the Fermi level.", "The resistivity times λ is 8.28 × 10⁻¹⁶ Ω m² in the ab plane and 10.5 along c, with a harmonic mean of 8.91."]}, "run_times": {"this_property": ["r²SCAN single point with band energies, 2 runs (8 atoms, 432 k-points): 16 s (bands at 75 k-points) and 17 s (bands at 175 k-points) on 4 vCPUs (AMD EPYC).", "r²SCAN single point with band energies, 5 runs (8 atoms, 432 k-points): from 11 s (bands at 320 k-points) to 15 s (bands at 1,105 k-points) on 16 vCPUs (AMD EPYC), summing to 64 s.", "BoltzTraP2, band interpolation and Boltzmann transport, 4 runs (8 atoms, 10 bands): from 7 s (75 irreducible k-points) to 14 s (1,105 irreducible k-points) on 4 vCPUs (AMD EPYC), summing to 37 s.", "Together these used 22 vCPU-minutes."]}}